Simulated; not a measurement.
{"series": "On surfaces of Al₂O₃ that end in a halide, a metal atom takes 1 acac in exchange for the surface's halide", "what_changes": "the face or the site", "about": "These values are gathered from the members' own records, and the series may have further members that aren't given here. A pair of members is compared in the methods that have both. The methods disagree on it if two put it in opposite orders, each by more than any stated margin, and it's otherwise too close to tell if one is within that margin. Signs are counted likewise. A percentage is null where the mean size is within the margin. Agreement between methods doesn't show that they're right.", "quantities": [{"quantity": "the energy to take up the last ligand from its acid, in eV", "methods_and_checks": ["A model of a step in thermal atomic layer etching. Materials and reagents are varied systematically, so this pair needn't be a known or workable etch. Each value is the energy of its equation's right side less the left, so a large positive one is a very unfavourable step. What isn't in square brackets is a gas. Each gas is the one written molecule, though some would condense or form dimers, as those of Al and Ga do strongly. Plane-wave PAW DFT, with no zero-point terms. Learned potentials proposed the structures, r²SCAN+rVV10 converged them, and any other method is a single point on those. RPBE has no dispersion term, so can put a state that dispersion binds, as it does a large adsorbed molecule, far too high. This sort missed our check against the temperatures at which chlorosilanes and TiCl₄ begin to etch fluoride powders, which tests only an order. Over 17 cases, the energy of an atom's whole removal from one flat face in r²SCAN+rVV10 put 28 of 38 like pairs (74%) in the measured order, where the mark was 75% and chance gives 50%. Those cases rest on seven slabs, and no other ligand or sort of surface was tested. With two or more ligands on the atom, one search alone can miss a far lower form. "], "members": [{"member": "amorphous Al₂O₃ with 7.2 F per nm²", "note": "[surface] + Hacac → [Al with 1 acac] + HF. With 1 acac, the Al atom has moved 2.8 Å from its site. acac is acetylacetonate. The whole face can rebuild to a lower form. Its own record lists a doubt.", "r²SCAN+rVV10": -0.96, "HSE06-D3(BJ)": -0.98, "rev-vdW-DF2": -0.97, "RPBE": -0.52, "ωB97M-V": -1.16}, {"member": "fluorinated α-Al₂O₃(0001), with 10.2 F per nm²", "note": "[surface] + Hacac → [Al with 1 acac] + HF. It starts from a rebuilt surface, 0.97 eV below the prepared one in r²SCAN+rVV10, in which the Al atom has moved 5.5 Å and has 3 F and 3 O as neighbours. acac is acetylacetonate. Its own record lists a doubt.", "r²SCAN+rVV10": -1.47, "HSE06-D3(BJ)": -1.59, "rev-vdW-DF2": -1.35, "RPBE": -0.76, "ωB97M-V": -1.57}, {"member": "fluorinated α-Al₂O₃(0001), with 15.3 F per nm²", "note": "[surface] + Hacac → [Al with 1 acac] + HF. acac is acetylacetonate. Its own record lists a doubt.", "r²SCAN+rVV10": 1.21, "HSE06-D3(BJ)": 1.0, "rev-vdW-DF2": 1.19, "RPBE": 1.79, "ωB97M-V": 0.94}], "agreement": {"margin": 0.03, "all methods but RPBE": {"on_each_member's_sign": {"agree": 3, "disagree": 0}, "on_each_pair's_order": {"agree": 3, "disagree": 0}}, "all methods": {"on_each_member's_sign": {"agree": 3, "disagree": 0}, "on_each_pair's_order": {"agree": 3, "disagree": 0}}, "HSE06-D3(BJ) against r²SCAN+rVV10": {"on_each_member's_sign": {"agree": 3, "disagree": 0}, "on_each_pair's_order": {"agree": 3, "disagree": 0}, "mean_difference": -0.117, "mean_absolute_difference_as_percent_of_the_mean_size": 9.6, "mean_absolute_difference_in_changes_between_members_as_percent_of_their_mean_size": 7.1}, "rev-vdW-DF2 against r²SCAN+rVV10": {"on_each_member's_sign": {"agree": 3, "disagree": 0}, "on_each_pair's_order": {"agree": 3, "disagree": 0}, "mean_difference": 0.03, "mean_absolute_difference_as_percent_of_the_mean_size": 4.1, "mean_absolute_difference_in_changes_between_members_as_percent_of_their_mean_size": 5.2}, "ωB97M-V against r²SCAN+rVV10": {"on_each_member's_sign": {"agree": 3, "disagree": 0}, "on_each_pair's_order": {"agree": 3, "disagree": 0}, "mean_difference": -0.19, "mean_absolute_difference_as_percent_of_the_mean_size": 15.7, "mean_absolute_difference_in_changes_between_members_as_percent_of_their_mean_size": 6.3}, "RPBE against r²SCAN+rVV10": {"on_each_member's_sign": {"agree": 3, "disagree": 0}, "on_each_pair's_order": {"agree": 3, "disagree": 0}, "mean_difference": 0.577, "mean_absolute_difference_as_percent_of_the_mean_size": 47.5, "mean_absolute_difference_in_changes_between_members_as_percent_of_their_mean_size": 10.1}}}, {"quantity": "the energy for the atom to leave with its ligands, in eV", "methods_and_checks": ["A model of a step in thermal atomic layer etching. Materials and reagents are varied systematically, so this pair needn't be a known or workable etch. Each value is the energy of its equation's right side less the left, so a large positive one is a very unfavourable step. What isn't in square brackets is a gas. Each gas is the one written molecule, though some would condense or form dimers, as those of Al and Ga do strongly. Plane-wave PAW DFT, with no zero-point terms. Learned potentials proposed the structures, r²SCAN+rVV10 converged them, and any other method is a single point on those. RPBE has no dispersion term, so can put a state that dispersion binds, as it does a large adsorbed molecule, far too high. This sort missed our check against the temperatures at which chlorosilanes and TiCl₄ begin to etch fluoride powders, which tests only an order. Over 17 cases, the energy of an atom's whole removal from one flat face in r²SCAN+rVV10 put 28 of 38 like pairs (74%) in the measured order, where the mark was 75% and chance gives 50%. Those cases rest on seven slabs, and no other ligand or sort of surface was tested. With two or more ligands on the atom, one search alone can miss a far lower form. "], "members": [{"member": "amorphous Al₂O₃ with 7.2 F per nm²", "note": "[Al with 1 acac] → [vacancy] + AlF₂(acac). With 1 acac, the Al atom has moved 2.8 Å from its site. The whole face can rebuild to a lower form. Its own record lists a doubt.", "r²SCAN+rVV10": 3.09, "HSE06-D3(BJ)": 3.0, "rev-vdW-DF2": 2.7, "RPBE": 1.39, "ωB97M-V": 3.1}, {"member": "fluorinated α-Al₂O₃(0001), with 10.2 F per nm²", "note": "[Al with 1 acac] → [vacancy] + AlF₂(acac). It starts from a rebuilt surface, 0.97 eV below the prepared one in r²SCAN+rVV10, in which the Al atom has moved 5.5 Å and has 3 F and 3 O as neighbours. Its own record lists a doubt.", "r²SCAN+rVV10": 4.73, "HSE06-D3(BJ)": 4.68, "rev-vdW-DF2": 4.2, "RPBE": 2.73, "ωB97M-V": 4.66}, {"member": "fluorinated α-Al₂O₃(0001), with 15.3 F per nm²", "note": "[Al with 1 acac] → [vacancy] + AlF₂(acac). Its own record lists a doubt.", "r²SCAN+rVV10": 2.45, "HSE06-D3(BJ)": 2.41, "rev-vdW-DF2": 1.78, "RPBE": -0.23, "ωB97M-V": 2.51}], "agreement": {"margin": 0.03, "all methods but RPBE": {"on_each_member's_sign": {"agree": 3, "disagree": 0}, "on_each_pair's_order": {"agree": 3, "disagree": 0}}, "all methods": {"on_each_member's_sign": {"agree": 2, "disagree": 1}, "on_each_pair's_order": {"agree": 3, "disagree": 0}}, "HSE06-D3(BJ) against r²SCAN+rVV10": {"on_each_member's_sign": {"agree": 3, "disagree": 0}, "on_each_pair's_order": {"agree": 3, "disagree": 0}, "mean_difference": -0.06, "mean_absolute_difference_as_percent_of_the_mean_size": 1.8, "mean_absolute_difference_in_changes_between_members_as_percent_of_their_mean_size": 2.2}, "rev-vdW-DF2 against r²SCAN+rVV10": {"on_each_member's_sign": {"agree": 3, "disagree": 0}, "on_each_pair's_order": {"agree": 3, "disagree": 0}, "mean_difference": -0.53, "mean_absolute_difference_as_percent_of_the_mean_size": 15.5, "mean_absolute_difference_in_changes_between_members_as_percent_of_their_mean_size": 12.3}, "ωB97M-V against r²SCAN+rVV10": {"on_each_member's_sign": {"agree": 3, "disagree": 0}, "on_each_pair's_order": {"agree": 3, "disagree": 0}, "mean_difference": 0.0, "mean_absolute_difference_as_percent_of_the_mean_size": 1.4, "mean_absolute_difference_in_changes_between_members_as_percent_of_their_mean_size": 5.7}, "RPBE against r²SCAN+rVV10": {"on_each_member's_sign": {"agree": 2, "disagree": 1}, "on_each_pair's_order": {"agree": 3, "disagree": 0}, "mean_difference": -2.13, "mean_absolute_difference_as_percent_of_the_mean_size": 62.1, "mean_absolute_difference_in_changes_between_members_as_percent_of_their_mean_size": 43.0}}}, {"quantity": "the energy of the whole removal from this site, in eV", "methods_and_checks": ["A model of a step in thermal atomic layer etching. Materials and reagents are varied systematically, so this pair needn't be a known or workable etch. Each value is the energy of its equation's right side less the left, so a large positive one is a very unfavourable step. What isn't in square brackets is a gas. Each gas is the one written molecule, though some would condense or form dimers, as those of Al and Ga do strongly. Plane-wave PAW DFT, with no zero-point terms. Learned potentials proposed the structures, r²SCAN+rVV10 converged them, and any other method is a single point on those. RPBE has no dispersion term, so can put a state that dispersion binds, as it does a large adsorbed molecule, far too high. This sort missed our check against the temperatures at which chlorosilanes and TiCl₄ begin to etch fluoride powders, which tests only an order. Over 17 cases, the energy of an atom's whole removal from one flat face in r²SCAN+rVV10 put 28 of 38 like pairs (74%) in the measured order, where the mark was 75% and chance gives 50%. Those cases rest on seven slabs, and no other ligand or sort of surface was tested. With two or more ligands on the atom, one search alone can miss a far lower form. "], "members": [{"member": "amorphous Al₂O₃ with 7.2 F per nm²", "note": "[surface] + Hacac → [vacancy] + AlF₂(acac) + HF. The whole face can rebuild to a lower form. Its own record lists a doubt.", "r²SCAN+rVV10": 2.13, "HSE06-D3(BJ)": 2.02, "rev-vdW-DF2": 1.72, "RPBE": 0.87, "ωB97M-V": 1.94}, {"member": "fluorinated α-Al₂O₃(0001), with 10.2 F per nm²", "note": "[surface] + Hacac → [vacancy] + AlF₂(acac) + HF. It starts from a rebuilt surface, 0.97 eV below the prepared one in r²SCAN+rVV10, in which the Al atom has moved 5.5 Å and has 3 F and 3 O as neighbours. Its own record lists a doubt.", "r²SCAN+rVV10": 3.26, "HSE06-D3(BJ)": 3.09, "rev-vdW-DF2": 2.85, "RPBE": 1.97, "ωB97M-V": 3.09}, {"member": "fluorinated α-Al₂O₃(0001), with 15.3 F per nm²", "note": "[surface] + Hacac → [vacancy] + AlF₂(acac) + HF. Its own record lists a doubt.", "r²SCAN+rVV10": 3.66, "HSE06-D3(BJ)": 3.41, "rev-vdW-DF2": 2.97, "RPBE": 1.56, "ωB97M-V": 3.46}], "agreement": {"margin": 0.03, "all methods but RPBE": {"on_each_member's_sign": {"agree": 3, "disagree": 0}, "on_each_pair's_order": {"agree": 3, "disagree": 0}}, "all methods": {"on_each_member's_sign": {"agree": 3, "disagree": 0}, "on_each_pair's_order": {"agree": 2, "disagree": 1}}, "HSE06-D3(BJ) against r²SCAN+rVV10": {"on_each_member's_sign": {"agree": 3, "disagree": 0}, "on_each_pair's_order": {"agree": 3, "disagree": 0}, "mean_difference": -0.177, "mean_absolute_difference_as_percent_of_the_mean_size": 5.9, "mean_absolute_difference_in_changes_between_members_as_percent_of_their_mean_size": 9.2}, "rev-vdW-DF2 against r²SCAN+rVV10": {"on_each_member's_sign": {"agree": 3, "disagree": 0}, "on_each_pair's_order": {"agree": 3, "disagree": 0}, "mean_difference": -0.503, "mean_absolute_difference_as_percent_of_the_mean_size": 16.7, "mean_absolute_difference_in_changes_between_members_as_percent_of_their_mean_size": 18.3}, "ωB97M-V against r²SCAN+rVV10": {"on_each_member's_sign": {"agree": 3, "disagree": 0}, "on_each_pair's_order": {"agree": 3, "disagree": 0}, "mean_difference": -0.187, "mean_absolute_difference_as_percent_of_the_mean_size": 6.2, "mean_absolute_difference_in_changes_between_members_as_percent_of_their_mean_size": 2.0}, "RPBE against r²SCAN+rVV10": {"on_each_member's_sign": {"agree": 3, "disagree": 0}, "on_each_pair's_order": {"agree": 2, "disagree": 1}, "mean_difference": -1.55, "mean_absolute_difference_as_percent_of_the_mean_size": 51.4, "mean_absolute_difference_in_changes_between_members_as_percent_of_their_mean_size": 54.9}}}, {"quantity": "the energy to take up the last ligand from another reagent, in eV", "methods_and_checks": ["A model of a step in thermal atomic layer etching. Materials and reagents are varied systematically, so this pair needn't be a known or workable etch. Each value is the energy of its equation's right side less the left, so a large positive one is a very unfavourable step. What isn't in square brackets is a gas. Each gas is the one written molecule, though some would condense or form dimers, as those of Al and Ga do strongly. Plane-wave PAW DFT, with no zero-point terms. Learned potentials proposed the structures, r²SCAN+rVV10 converged them, and any other method is a single point on those. RPBE has no dispersion term, so can put a state that dispersion binds, as it does a large adsorbed molecule, far too high. This sort missed our check against the temperatures at which chlorosilanes and TiCl₄ begin to etch fluoride powders, which tests only an order. Over 17 cases, the energy of an atom's whole removal from one flat face in r²SCAN+rVV10 put 28 of 38 like pairs (74%) in the measured order, where the mark was 75% and chance gives 50%. Those cases rest on seven slabs, and no other ligand or sort of surface was tested. With two or more ligands on the atom, one search alone can miss a far lower form. "], "members": [{"member": "amorphous Al₂O₃ with 7.2 F per nm²", "note": "[surface] + Sn(acac)₂ → [Al with 1 acac] + SnF(acac). With 1 acac, the Al atom has moved 2.8 Å from its site. The whole face can rebuild to a lower form. Its own record lists a doubt.", "r²SCAN+rVV10": -1.19, "HSE06-D3(BJ)": -1.21, "rev-vdW-DF2": -1.24, "RPBE": -1.09, "ωB97M-V": -1.31}, {"member": "fluorinated α-Al₂O₃(0001), with 10.2 F per nm²", "note": "[surface] + Sn(acac)₂ → [Al with 1 acac] + SnF(acac). It starts from a rebuilt surface, 0.97 eV below the prepared one in r²SCAN+rVV10, in which the Al atom has moved 5.5 Å and has 3 F and 3 O as neighbours. Its own record lists a doubt.", "r²SCAN+rVV10": -1.7, "HSE06-D3(BJ)": -1.82, "rev-vdW-DF2": -1.61, "RPBE": -1.32, "ωB97M-V": -1.71}, {"member": "fluorinated α-Al₂O₃(0001), with 15.3 F per nm²", "note": "[surface] + Sn(acac)₂ → [Al with 1 acac] + SnF(acac). Its own record lists a doubt.", "r²SCAN+rVV10": 0.98, "HSE06-D3(BJ)": 0.77, "rev-vdW-DF2": 0.93, "RPBE": 1.23, "ωB97M-V": 0.8}], "agreement": {"margin": 0.03, "all methods but RPBE": {"on_each_member's_sign": {"agree": 3, "disagree": 0}, "on_each_pair's_order": {"agree": 3, "disagree": 0}}, "all methods": {"on_each_member's_sign": {"agree": 3, "disagree": 0}, "on_each_pair's_order": {"agree": 3, "disagree": 0}}, "HSE06-D3(BJ) against r²SCAN+rVV10": {"on_each_member's_sign": {"agree": 3, "disagree": 0}, "on_each_pair's_order": {"agree": 3, "disagree": 0}, "mean_difference": -0.117, "mean_absolute_difference_as_percent_of_the_mean_size": 9.0, "mean_absolute_difference_in_changes_between_members_as_percent_of_their_mean_size": 7.1}, "rev-vdW-DF2 against r²SCAN+rVV10": {"on_each_member's_sign": {"agree": 3, "disagree": 0}, "on_each_pair's_order": {"agree": 3, "disagree": 0}, "mean_difference": -0.00333, "mean_absolute_difference_as_percent_of_the_mean_size": 4.9, "mean_absolute_difference_in_changes_between_members_as_percent_of_their_mean_size": 5.2}, "ωB97M-V against r²SCAN+rVV10": {"on_each_member's_sign": {"agree": 3, "disagree": 0}, "on_each_pair's_order": {"agree": 3, "disagree": 0}, "mean_difference": -0.103, "mean_absolute_difference_as_percent_of_the_mean_size": 8.0, "mean_absolute_difference_in_changes_between_members_as_percent_of_their_mean_size": 6.3}, "RPBE against r²SCAN+rVV10": {"on_each_member's_sign": {"agree": 3, "disagree": 0}, "on_each_pair's_order": {"agree": 3, "disagree": 0}, "mean_difference": 0.243, "mean_absolute_difference_as_percent_of_the_mean_size": 18.9, "mean_absolute_difference_in_changes_between_members_as_percent_of_their_mean_size": 10.4}}}, {"quantity": "the energy of the whole removal from this site by that reagent, in eV", "methods_and_checks": ["A model of a step in thermal atomic layer etching. Materials and reagents are varied systematically, so this pair needn't be a known or workable etch. Each value is the energy of its equation's right side less the left, so a large positive one is a very unfavourable step. What isn't in square brackets is a gas. Each gas is the one written molecule, though some would condense or form dimers, as those of Al and Ga do strongly. Plane-wave PAW DFT, with no zero-point terms. Learned potentials proposed the structures, r²SCAN+rVV10 converged them, and any other method is a single point on those. RPBE has no dispersion term, so can put a state that dispersion binds, as it does a large adsorbed molecule, far too high. This sort missed our check against the temperatures at which chlorosilanes and TiCl₄ begin to etch fluoride powders, which tests only an order. Over 17 cases, the energy of an atom's whole removal from one flat face in r²SCAN+rVV10 put 28 of 38 like pairs (74%) in the measured order, where the mark was 75% and chance gives 50%. Those cases rest on seven slabs, and no other ligand or sort of surface was tested. With two or more ligands on the atom, one search alone can miss a far lower form. "], "members": [{"member": "amorphous Al₂O₃ with 7.2 F per nm²", "note": "[surface] + Sn(acac)₂ → [vacancy] + AlF₂(acac) + SnF(acac). The whole face can rebuild to a lower form. Its own record lists a doubt.", "r²SCAN+rVV10": 1.9, "HSE06-D3(BJ)": 1.79, "rev-vdW-DF2": 1.46, "RPBE": 0.3, "ωB97M-V": 1.8}, {"member": "fluorinated α-Al₂O₃(0001), with 10.2 F per nm²", "note": "[surface] + Sn(acac)₂ → [vacancy] + AlF₂(acac) + SnF(acac). It starts from a rebuilt surface, 0.97 eV below the prepared one in r²SCAN+rVV10, in which the Al atom has moved 5.5 Å and has 3 F and 3 O as neighbours. Its own record lists a doubt.", "r²SCAN+rVV10": 3.03, "HSE06-D3(BJ)": 2.87, "rev-vdW-DF2": 2.59, "RPBE": 1.41, "ωB97M-V": 2.94}, {"member": "fluorinated α-Al₂O₃(0001), with 15.3 F per nm²", "note": "[surface] + Sn(acac)₂ → [vacancy] + AlF₂(acac) + SnF(acac). Its own record lists a doubt.", "r²SCAN+rVV10": 3.43, "HSE06-D3(BJ)": 3.18, "rev-vdW-DF2": 2.71, "RPBE": 0.99, "ωB97M-V": 3.31}], "agreement": {"margin": 0.03, "all methods but RPBE": {"on_each_member's_sign": {"agree": 3, "disagree": 0}, "on_each_pair's_order": {"agree": 3, "disagree": 0}}, "all methods": {"on_each_member's_sign": {"agree": 3, "disagree": 0}, "on_each_pair's_order": {"agree": 2, "disagree": 1}}, "HSE06-D3(BJ) against r²SCAN+rVV10": {"on_each_member's_sign": {"agree": 3, "disagree": 0}, "on_each_pair's_order": {"agree": 3, "disagree": 0}, "mean_difference": -0.173, "mean_absolute_difference_as_percent_of_the_mean_size": 6.2, "mean_absolute_difference_in_changes_between_members_as_percent_of_their_mean_size": 9.2}, "rev-vdW-DF2 against r²SCAN+rVV10": {"on_each_member's_sign": {"agree": 3, "disagree": 0}, "on_each_pair's_order": {"agree": 3, "disagree": 0}, "mean_difference": -0.533, "mean_absolute_difference_as_percent_of_the_mean_size": 19.1, "mean_absolute_difference_in_changes_between_members_as_percent_of_their_mean_size": 18.3}, "ωB97M-V against r²SCAN+rVV10": {"on_each_member's_sign": {"agree": 3, "disagree": 0}, "on_each_pair's_order": {"agree": 3, "disagree": 0}, "mean_difference": -0.103, "mean_absolute_difference_as_percent_of_the_mean_size": 3.7, "mean_absolute_difference_in_changes_between_members_as_percent_of_their_mean_size": 2.0}, "RPBE against r²SCAN+rVV10": {"on_each_member's_sign": {"agree": 3, "disagree": 0}, "on_each_pair's_order": {"agree": 2, "disagree": 1}, "mean_difference": -1.89, "mean_absolute_difference_as_percent_of_the_mean_size": 67.7, "mean_absolute_difference_in_changes_between_members_as_percent_of_their_mean_size": 54.9}}}]}